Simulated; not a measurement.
{"formula": "Ca3BN3", "space_group": "P4/mmm", "property": "Seebeck coefficient against doping and temperature", "of": {"carriers": "electrons"}, "method": {"name": "Boltzmann equation at a constant relaxation time, on HSE06's bands with spin–orbit coupling, as our own script fitted them to its levels and r²SCAN's", "program": "The DFT code and BoltzTraP2 26.3.1", "known_error": "In our tests on 16 doped crystals with gaps under 1 eV in r²SCAN, it missed 66 measured coefficients by 20 μV/K in the median, and nine in ten by under 70. Our checks add no k-points between the lines that a note describes, so a value can occasionally be off by several times what they show, above all where many bands cross near an edge, as in a supercell."}, "notes": ["Each mass is that of one parabolic band with as many electrons and the same conductivity or Seebeck coefficient.", "The values without an axis are for grains of all orientations side by side.", "While one sign of carrier conducts, the coefficient depends on how the relaxation time changes with energy, and not on its length. The second set of values has scattering in proportion to the density of states, which in doped crystals missed measurements by more, nearly always falling short, and sometimes had the wrong sign.", "Doping only moves the Fermi level in the static crystal's bands, which is crude at 10²¹ per cm³. Phonon drag and polarons are left out, and whether the crystal can be so doped or so heated isn't calculated."], "caution": "Some of these results are doubtful; see the notes after them.", "values": {"net_doping_per_cm3": [1e+18, 1e+19, 1e+20, 1e+21], "seebeck_coefficient_microvolt_per_K": {"300 K": [-376, -189, -57, null], "600 K": [-468, -274, -108, null], "900 K": [-525, -329, -153, null]}, "seebeck_coefficient_with_scattering_by_density_of_states_microvolt_per_K": {"300 K": [-329, -146, -31, null], "600 K": [-416, -223, -65, null], "900 K": [-467, -271, -95, null]}, "seebeck_coefficient_by_axis_microvolt_per_K": {"a": {"300 K": [-377, -189, -57, null], "600 K": [-468, -274, -108, null], "900 K": [-526, -331, -155, null]}, "c": {"300 K": [-376, -188, -57, null], "600 K": [-467, -273, -107, null], "900 K": [-523, -327, -150, null]}}, "conductivity_over_relaxation_time_1e18_per_ohm_m_s": {"300 K": [0.069, 0.68, 6.1, null], "600 K": [0.065, 0.64, 5.9, null], "900 K": [0.06, 0.6, 5.5, null]}, "conductivity_over_relaxation_time_by_axis_1e18_per_ohm_m_s": {"a": {"300 K": [0.06, 0.59, 5.3, null], "600 K": [0.056, 0.56, 5.1, null], "900 K": [0.053, 0.52, 4.8, null]}, "c": {"300 K": [0.086, 0.85, 7.6, null], "600 K": [0.081, 0.8, 7.4, null], "900 K": [0.075, 0.74, 6.8, null]}}, "undoped_seebeck_coefficient_microvolt_per_K": {"600 K": -340, "900 K": -214}, "undoped_seebeck_coefficient_with_scattering_by_density_of_states_microvolt_per_K": {"600 K": -1035, "900 K": -685}, "undoped_seebeck_coefficient_by_axis_microvolt_per_K": {"a": {"600 K": -5, "900 K": 25}, "c": {"600 K": -1202, "900 K": -842}}, "undoped_conductivity_over_relaxation_time_1e18_per_ohm_m_s": {"600 K": 1.9e-05, "900 K": 0.0022}, "undoped_conductivity_over_relaxation_time_by_axis_1e18_per_ohm_m_s": {"a": {"600 K": 2e-05, "900 K": 0.0024}, "c": {"600 K": 1.6e-05, "900 K": 0.0018}}, "undoped_carriers_of_each_sign_per_cm3": {"600 K": 190000000000000.0, "900 K": 2.4e+16}, "fermi_level_above_the_conduction_band_bottom_eV": {"300 K": [-0.05, 0.02, 0.18, null], "600 K": [-0.15, -0.03, 0.17, null], "900 K": [-0.28, -0.1, 0.14, null]}, "conductivity_mass_in_electron_masses": {"300 K": [0.41, 0.42, 0.46, null], "600 K": [0.44, 0.44, 0.48, null], "900 K": [0.47, 0.47, 0.51, null]}, "seebeck_mass_in_electron_masses": {"300 K": [0.4, 0.4, 0.42, null], "600 K": [0.41, 0.41, 0.42, null], "900 K": [0.43, 0.43, 0.45, null]}, "highest_power_factor_over_relaxation_time_1e10_W_per_m_K2_s": {"300 K": 2.6, "600 K": 8.1, "900 K": 19}, "doping_at_that_power_factor_per_cm3": {"300 K": 2e+19, "600 K": 7e+20, "900 K": 9e+20}, "seebeck_coefficient_at_that_power_factor_microvolt_per_K": {"300 K": -135, "600 K": -54, "900 K": -79}, "with_a_coefficient_of_at_least_100_microvolt_per_K": {"highest_power_factor_over_relaxation_time_1e10_W_per_m_K2_s": {"600 K": 7.0, "900 K": 13}, "doping_at_that_power_factor_per_cm3": {"600 K": 6e+19, "900 K": 3e+20}, "seebeck_coefficient_at_that_power_factor_microvolt_per_K": {"600 K": -138, "900 K": -100}}, "gap_of_these_bands_eV": 1.32}, "structure": {"cell": {"a": 3.548, "c": 8.108}, "sites": [["Ca", "1a", 0, 0, 0], ["Ca", "2h", 0.5, 0.5, 0.2771], ["B", "1b", 0, 0, 0.5], ["N", "1c", 0.5, 0.5, 0], ["N", "2g", 0, 0, 0.334]], "relaxed_in": "r²SCAN", "starting_structure": "a measured one from the Crystallography Open Database"}, "ground_state": {"method": "r²SCAN", "program": "dft", "energy_above_hull_meV_per_atom": 0, "magnetic_order": "none"}, "notes_on_the_results": {"notes": ["The bands are r²SCAN's, corrected by a fit to HSE06's own levels at 63 k-points. Near the edges the fit misses a point that is left out of it by about 1 meV, on average.", "The bands have a gap of 1.32 eV, against a gap of 0.87 eV in r²SCAN with spin–orbit coupling.", "Within 0.3 eV of their bottom, the conduction bands have minima at Γ (one valley).", "The sums count the calculated bands' states within 1.2 eV of the band edges, with BoltzTraP2's limit on the Fermi function's argument (fd._FD_XMAX) set to 60. For the second set, our script finds the mean squared velocity at each energy in bins of 0.005 meV, on up to eight randomly shifted k-meshes.", "BoltzTraP2 interpolated the bands from 228 k-points that symmetry leaves distinct, and misses further points near the edges by about 1 meV. The crystal's lattice planes lie up to 8.1 Å apart, so each k-point near a band edge was put on a line of 12 across the zone, at right angles to those planes. As a check, the sums were repeated with lines of half as many, and with a Fourier series that is smoother from one line to the next, each time with other random shifts. That changes the given tables of Seebeck coefficients and conductivities by 1% or less, with a coefficient's size taken as at least 86 μV/K and at most 500.", "The undoped values hang on the gap, and the coefficient above all on the assumption that electrons and holes have the same relaxation time. At 600 and 900 K they hold only for a perfect crystal, since a real one's defects can outnumber so few carriers. At 300 K so few carriers cross the gap that they aren't given.", "A null Seebeck coefficient at one doping is where the Fermi level would lie over 0.5 eV beyond the gap, which wasn't calculated.", "The highest power factor is sought among the dopings of 10¹⁷ to 10²¹ per cm³ that give the coefficient the carriers' own sign, and leave the Fermi level within 0.5 eV of the gap. At 600 and 900 K it is still rising at one of those limits. At 600 and 900 K its coefficient is under 100 μV/K in size, so the carriers' own conduction of heat would leave a poor thermoelectric.", "The remaining notes are on the crystal's structure and ground state.", "At its size, the gap in r²SCAN is typically 20 to 40% too narrow, by our tests, and can be under half the real one."]}, "run_times": {"this_property": ["r²SCAN+SOC single point with band energies, 4 runs (7 atoms, 192 k-points): from 8 s (bands at 50 k-points) to 14 s (bands at 100 k-points) on 16 vCPUs, summing to 41 s.", "r²SCAN+SOC single point with band energies (7 atoms, 192 k-points, bands at 15 k-points): 16 s on 4 vCPUs (AMD EPYC).", "Gaussian-process model of a hybrid's correction to the bands, 3 runs: 1 to 2 s each on 4 vCPUs (AMD EPYC), summing to 4 s.", "HSE06+SOC single point with band energies, 2 runs (7 atoms, 64 k-points, light settings): 47 s (bands at 20 k-points) and 51 s (bands at 28 k-points) on 16 vCPUs (AMD EPYC).", "BoltzTraP2, band interpolation and Boltzmann transport, 3 runs (7 atoms, 4 bands): from 7 s to 8 s (both of those: 228 irreducible k-points) on 4 vCPUs (AMD EPYC), summing to 23 s.", "BoltzTraP2, band interpolation and search for valleys (7 atoms, 4 bands, 134 irreducible k-points): 3 s on 4 vCPUs (AMD EPYC).", "Together these used 40 vCPU-minutes."]}}